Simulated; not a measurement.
{"formula": "NiRu5Al6", "space_group": "Immm", "property": "Mössbauer parameters", "of": {"nucleus": "99Ru"}, "method": {"name": "r²SCAN", "program": "dft", "known_error": "In our tests its isomer shifts missed 11 measured ones by 0.06 mm/s on average, of a range of 1.9."}, "notes": ["The parameters are for atoms at rest. Velocities are for the γ ray of 89.4 keV. The coupling is eQVzz, for the excited level's tabulated quadrupole moment Q of +231 mb (Stone, IAEA, INDC(NDS)-0833, 2021). A site's number counts its element's sites in the structure's order.", "The isomer shift is against Ru metal, from the density at the nucleus by a straight line that is fitted to the measured shifts of 11 sites. Four of those are complex ions, which we calculated in salts of our own choice. We haven't compared this nucleus's calculated couplings with measured ones.", "Where the asymmetry is near 1, the signs and Vzz's axis say little."], "structure": {"cell": {"a": 4.189, "b": 5.95, "c": 12.554}, "sites": [["Ni", "2a", 0, 0, 0], ["Ru", "2d", 0.5, 0, 0.5], ["Ru", "4i", 0, 0, 0.3323], ["Ru", "4j", 0.5, 0, 0.1603], ["Al", "4h", 0, 0.2448, 0.5], ["Al", "8l", 0, 0.2522, 0.1679]], "relaxed_in": "r²SCAN", "starting_structure": "a calculated one from the Alexandria database"}, "values": {"sites": {"Ru1": {"isomer_shift_mm_per_s": -0.38, "quadrupole_coupling_mm_per_s": 0.65, "Vzz_1e21_V_per_m2": 8.45, "asymmetry": 0.0, "Vzz_axis": "along b"}, "Ru2": {"isomer_shift_mm_per_s": -0.41, "quadrupole_coupling_mm_per_s": -0.08, "Vzz_1e21_V_per_m2": -0.97, "asymmetry": 0.86, "Vzz_axis": "along b"}, "Ru3": {"isomer_shift_mm_per_s": -0.4, "quadrupole_coupling_mm_per_s": -0.33, "Vzz_1e21_V_per_m2": -4.23, "asymmetry": 0.05, "Vzz_axis": "along b"}}, "mean_isomer_shift_mm_per_s": -0.4}, "ground_state": {"method": "r²SCAN", "program": "dft", "energy_above_hull_meV_per_atom": 8, "magnetic_order": "none"}, "notes_on_the_results": {"notes": ["At Ru2, a coarser mesh of k-points changes the quadrupole coupling by 0.01 mm/s.", "By Löwdin's projections, Ru1's d orbitals hold 7.66 electrons, and dxy + dx²−y² − (dxz + dyz)/2 − dz² is 0.00, with z along the axis of Vzz; Ru2's d orbitals hold 7.65 electrons, and dxy + dx²−y² − (dxz + dyz)/2 − dz² is −0.02, with z along the axis of Vzz; Ru3's d orbitals hold 7.67 electrons, and dxy + dx²−y² − (dxz + dyz)/2 − dz² is −0.01, with z along the axis of Vzz. These counts move charge from anions to cations, so they compare only between sites with like neighbours, and to about 0.03 electron. A positive imbalance makes Vzz more positive, but uneven p orbitals, which aren't counted, often outweigh it."]}, "run_times": {"this_property": ["r²SCAN single point with electric field gradients (12 atoms, 1,125 k-points): 12 s on 16 vCPUs (AMD EPYC).", "r²SCAN single point with electric field gradients (12 atoms, 560 k-points): 23 s on 4 vCPUs (AMD EPYC).", "r²SCAN single point (12 atoms, 560 k-points): 35 s on 4 vCPUs (AMD EPYC).", "Together these used 7.1 vCPU-minutes."]}}